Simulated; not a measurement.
{"formula": "Sc4TiCo5", "space_group": "P4/mmm", "property": "magnetic ground state among collinear orders", "method": {"name": "r²SCAN", "program": "dft", "known_error": "On metals of V to Ni other than oxides and halides in our tests, it told rightly whether a magnet has a net moment or is an antiferromagnet in 82 of 96, made strong magnets' net moments 14% too large on average, and gave moments to 13 of 22 that have no magnetic order. Its competing phases and elements may have used any of our builds. Put on one zero, their energies agreed within 0.13 meV per atom in nine of ten, but about one magnetic run in fifty ended in another state."}, "notes": ["The moments are spins alone, and a site's is that within a sphere whose radius is about 0.4 of its atom's shortest bond.", "A label such as Sc1 counts that element's sites, in the structure's order.", "The polarisation is averaged over about 0.1 eV.", "Moments that are too large can reverse the polarisation's sign, as they do in iron.", "r²SCAN puts the magnetic metals Cr, Fe and Co too low in energy beside many of their compounds, so one that has been made can seem unstable, most of all where that element is among its competing phases.", "In our tests r²SCAN made most magnetic metals' net moments too large, a few by over half. A weak moment can be several times too large, and even a large one may not be real."], "caution": "Some of these results are doubtful; see the notes after them.", "structure": {"cell": {"a": 3.098, "c": 15.629}, "sites": [["Sc", "2g", 0, 0, 0.1973], ["Sc", "2g", 0, 0, 0.3989], ["Ti", "1a", 0, 0, 0], ["Co", "1d", 0.5, 0.5, 0.5], ["Co", "2h", 0.5, 0.5, 0.0885], ["Co", "2h", 0.5, 0.5, 0.2961]], "relaxed_in": "r²SCAN", "starting_structure": "a calculated one from the Open Quantum Materials Database"}, "values": {"magnetic_order": "ferrimagnetic", "kind_of_order_is_decided_in_this_method": true, "net_moment_μB_per_formula_unit": 1.69, "magnetisation_T": 0.13, "site_moments_μB": {"Sc1": -0.33, "Sc2": -0.37, "Ti": -0.54, "Co1": 1.1, "Co2": 1.25, "Co3": 1.13}, "spin_polarisation_at_fermi_level_percent": 36, "list_of_orders": [{"order": "the ground state's order (spins opposed in all of the Co2–Ti pairs at 2.59 Å, none of the Co2–Co2 pairs at 2.77 Å, none of the Co1–Co1 pairs at 3.10 Å, none of the Co1–Co3 pairs at 3.19 Å and none of the Co2–Co3 pairs at 3.24 Å)", "energy_meV_per_magnetic_atom": 0}, {"order": "spins opposed in all of the Co2–Co2 pairs at 2.77 Å, none of the Co1–Co1 pairs at 3.10 Å, none of the Co1–Co3 pairs at 3.19 Å and none of the Co2–Co3 pairs at 3.24 Å (no moment on Ti)", "energy_meV_per_magnetic_atom": 9.4}, {"order": "spins opposed in all of the Co2–Ti pairs at 2.59 Å, none of the Co2–Co2 pairs at 2.77 Å, none of the Co1–Co1 pairs at 3.10 Å, all of the Co1–Co3 pairs at 3.19 Å and none of the Co2–Co3 pairs at 3.24 Å", "energy_meV_per_magnetic_atom": 14.9}]}, "ground_state": {"method": "r²SCAN", "program": "dft", "energy_above_hull_meV_per_atom": 6}, "notes_on_the_results": {"notes": ["By their coarse meshes of k-points, the list's energies can be several meV off.", "This is the lowest state found from 34 collinear starts. The list's distances and energies, per Co, are from rougher runs with fewer k-points, on the structure relaxed from parallel spins. Some spins of a parallel start turned over by themselves, so there is no relaxed parallel state to compare with. The list leaves out further states, from +21 up."]}}